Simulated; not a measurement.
{"formula": "Zr6PtSb2", "space_group": "P-62m", "property": "phonon-limited electrical resistivity", "method": {"name": "Harmonic phonons and their coupling to the electrons by linear response in PBEsol, with spin–orbit coupling, and then the Boltzmann equation, whose result our own script scales to the converged plasma energy", "program": "dft", "known_error": "In our tests on 16 heavy metals it gave 0.6 to 1.3 times the measured resistivities, and typically 0.85 times."}, "notes": ["The mesh of phonons stands for a supercell 15 Å wide. The electrons' smearing of 0.4 eV, with which the phonons were calculated, can hide a weak charge-density wave. For the sums over the Fermi surface, the phonons and their coupling were interpolated onto a much denser mesh.", "The resistivity that is given without an axis is the inverse of the conductivity's mean over directions, the mean free path is a mean too, and the plasma energy a root mean square.", "In our tests on 19 superconductors, which were without spin–orbit coupling, λ in PBEsol missed the value inferred from experiment by a factor of 1.4 on average.", "It's in PBEsol since the DFT code's linear response in r²SCAN doesn't take spin–orbit coupling."], "caution": "Some of these results are doubtful; see the notes after them.", "structure": {"cell": {"a": 7.847, "c": 3.715}, "sites": [["Zr", "3f", 0.4059, 0, 0], ["Zr", "3g", 0.7498, 0, 0.5], ["Pt", "1a", 0, 0, 0], ["Sb", "2d", "1/3", "2/3", 0.5]], "relaxed_in": "r²SCAN", "starting_structure": "a calculated one from the Materials Project"}, "values": {"resistivity_300K_microohm_cm": 45, "resistivity_by_axis_300K_microohm_cm": {"a": 110, "c": 20}, "resistivity_rise_300K_percent_per_K": 0.36, "resistivity_77K_microohm_cm": 7.6, "resistivity_of_8nm_wire_along_best_of_three_axes_300K_microohm_cm": 25, "current_weighted_mean_free_path_300K_nm": 4.3, "drude_lifetime_300K_fs": 11, "electronic_thermal_conductivity_by_wiedemann_franz_300K_W_per_m_K": 16, "plasma_energy_eV": 3.2, "plasma_energy_by_axis_eV": {"a": 1.9, "c": 4.9}, "root_mean_square_fermi_speed_1e6_m_per_s": 0.34, "states_of_both_spins_at_fermi_level_per_eV_per_atom": 0.7, "electron_phonon_coupling_lambda": 0.37, "transport_electron_phonon_coupling": 0.4, "phonon_energy_below_which_half_of_the_transport_coupling_lies_meV": 16, "phonon_energy_below_which_half_of_the_resistivity_at_77K_lies_meV": 13}, "ground_state": {"method": "r²SCAN", "program": "dft", "energy_above_hull_meV_per_atom": 0, "magnetic_order": "none"}, "notes_on_the_results": {"notes": ["The values aren't for the structure given, but for the one to which it relaxes again in PBEsol without spin–orbit coupling, where its volume is 3.1% smaller.", "In μΩ cm, the resistivity is 1207 times the transport coupling, λ_tr, over the square of the plasma energy in eV, times 0.97 for how fully 300 K excites the phonons, and times 0.98 for the rest: the current favours the states that scatter least, and the bands change within kT of the Fermi level. The rise with temperature and the value at 77 K are by Ziman's formula, which at 77 K lay 10 to 80% above the full Boltzmann equation in our tests.", "The wire is a square one along c, the best of three directions at right angles, whose walls scatter every electron diffusely. Wires in other directions may differ: in our two tests on cubic metals, they gave up to 7% more in NiAl, and about twice as much in ReO₃.", "The mean free path isn't scaled to the converged plasma energy, and its convergence with the mesh for the Fermi surface wasn't checked. With an eighth of the points on the mesh for the Fermi surface, the resistivity comes out 2% lower, and changes by up to 2% along single directions, and the wire's differs by 5%. The full mesh's density of states is within 3% of the converged one. The phonons' own mesh wasn't refined."]}, "run_times": {"this_property": ["PBEsol single point, 2 runs (9 atoms): 9 s (54 k-points) and 19 s (686 k-points) on 4 vCPUs (AMD EPYC).", "PBEsol relaxation (9 atoms, 250 k-points, 6 steps): 25 s on 4 vCPUs (AMD EPYC).", "PBEsol+SOC DFPT electron–phonon coupling with its ground state, Boltzmann resistivity and Eliashberg equations (9 atoms, 128 k-points, 16-point q-mesh, 3,456-point fine k- and q-mesh): 5.1 h on 60 vCPUs (AMD EPYC).", "Together these used 303 vCPU-hours."]}}